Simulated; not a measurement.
{"formula": "Cs3PaPu2Se6", "space_group": "C2/m", "property": "Bader charges", "method": {"name": "r²SCAN+rVV10, with Bader's analysis of the density", "program": "our DFT code", "known_error": "In our tests on over 100 crystals, our DFT code's and VASP's mean charges of an element differed by 0.01 e in the median, and by about 0.3 e at most, in perchlorates, where our DFT code's match a calculation with all the electrons."}, "notes": ["A Bader charge is not an oxidation state: in a salt it's usually smaller, and in an alloy it also counts how the atoms share the space.", "Our own script averages the atoms' charges, and gives any maximum of the density on a bond between two like atoms of a non-metal or metalloid to those atoms.", "Electrons between the atoms, as in an electride, count as an atom's unless the density has a maximum there.", "The values leave out spin–orbit coupling.", "The remaining notes are on the crystal's structure and ground state.", "Few compounds of Pa have been made, so a missing competing phase is likelier than usual.", "A partly filled 5f shell has several states in r²SCAN, and a calculation can end in one that is up to 0.1 eV per atom above the lowest, with another gap and another ranking of the magnetic orders.", "The ground state's moments on protactinium and plutonium are the spins alone, without the orbital moments that spin–orbit coupling brings. The real moments on protactinium and plutonium, and their order, may be quite different, or they may vanish.", "r²SCAN+rVV10 can give a metal moments that are too large, or that the real one lacks, and can choose the wrong order."], "caution": "The crystal's structure or ground state is in some doubt; see the notes after the results.", "structure": {"cell": {"a": 7.486, "b": 13.034, "c": 8.678, "beta": 106.83}, "sites": [["Cs", "2a", 0, 0, 0], ["Cs", "4g", 0, 0.3303, 0], ["Pa", "2d", 0, 0.5, 0.5], ["Pu", "4h", 0, 0.1663, 0.5], ["Se", "4i", 0.2385, 0, 0.6901], ["Se", "8j", 0.2247, 0.338, 0.6893]], "relaxed_in": "r²SCAN+rVV10", "starting_structure": "a calculated one from the Alexandria database"}, "values": {"mean_charges_e": {"Cs": 0.77, "Pa": 2.08, "Pu": 1.63, "Se": -1.27}, "mean_basin_volumes_Å3": {"Cs": 38.0, "Pa": 22.1, "Pu": 23.0, "Se": 37.2}}, "ground_state": {"method": "r²SCAN+rVV10", "program": "our DFT code", "energy_above_hull_meV_per_atom": 0, "magnetic_order": "ferromagnetic", "kind_of_order_is_decided_in_this_method": false}, "notes_on_the_results": {"notes": ["The remaining notes are on the crystal's structure and ground state.", "The magnetic order is undecided, since the states that were compared may fill their orbitals differently.", "The ground state's Fermi level lies less than 0.1 eV above a gap of about 0.3 eV, with 1 electron between them for every 12 atoms. r²SCAN puts the filled 5f levels of protactinium and plutonium too high and the empty ones too low, which can close a gap, and then makes its magnetic order unreliable."]}, "run_times": {"this_property": ["Our DFT code, r²SCAN+rVV10 single point with Bader charges (12 atoms, 245 k-points, spin-polarised): 10 min on 16 vCPUs (AMD EPYC)."]}}